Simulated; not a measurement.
{"formula": "ScMgRh2Ga2", "space_group": "P-3m1", "property": "relaxed structure and formation energy", "method": {"name": "r²SCAN", "program": "dft", "known_error": "On alloys and other crystals with few anions or none in our tests, it missed measured formation enthalpies by 0.05 eV per atom and volumes by 1.5% on average. Its competing phases and elements may have used any of our builds. Put on one zero, their energies agreed within 0.13 meV per atom in nine of ten, but about one magnetic run in fifty ended in another state."}, "notes": ["A learned potential took the relaxation's first steps, and DFT finished it. No distortion of lower symmetry was looked for, except any that an order of spins or orbitals brings, so the crystal may be unstable against one.", "The hull is built from a list of measured and predicted phases of these elements, in the same method. Most of those were relaxed by a learned potential and then loosely by DFT, which in a few left the potential's cell as it was.", "In our tests the cohesive energies of 22 transition metals missed by 0.4 eV per atom on average, and a compound carries its elements' errors in proportion.", "The states at the Fermi level are averaged over about 0.1 eV.", "The formation energy is relative to hcp Sc (ferromagnetic in r²SCAN, unlike the real metal; the moments lower that metal by about 40 meV per Sc atom), hcp Mg, fcc Rh and α-Ga.", "Our list of phases has no other structure of this formula, so none was compared."], "values": {"formation_energy_eV_per_atom": -0.736, "energy_above_hull_meV_per_atom": 61, "cohesive_energy_eV_per_atom": 4.45, "band_gap_eV": 0.0, "states_at_fermi_level_per_eV_per_atom": 0.25, "unenhanced_sommerfeld_coefficient_mJ_per_K2_per_mol_of_atoms": 0.59, "density_g_per_cm3": 7.28, "volume_Å3_per_atom": 15.77, "magnetic_order": "none", "dimensions_of_bonding": 3, "is_polar": false, "nearest_neighbours_Å": {"Rh–Ga": 2.53, "Mg–Rh": 2.72, "Sc–Ga": 2.86}, "neighbours": {"Sc": "6 Ga at 2.86 Å, 2 Mg at 2.93 Å and 6 Rh at 3.09 Å", "Mg": "6 Rh at 2.72 Å, 6 Ga at 2.92 Å and 2 Sc at 2.93 Å", "Rh": "5 Ga (3 at 2.53, 1 at 2.62 and 1 at 3.24 Å), 3 Mg at 2.72 Å and 3 Sc at 3.09 Å", "Ga": "5 Rh (3 at 2.53, 1 at 2.62 and 1 at 3.24 Å), 3 Sc at 2.86 Å and 3 Mg at 2.92 Å"}, "shortest_distances_of_other_pairs_Å": {"Rh–Rh": 3.32, "Ga–Ga": 3.76}, "lowest_mixture_of_other_formulas": [{"formula": "ScRh2Ga", "space_group": "Fm-3m", "share_of_atoms": 0.394, "formation_energy_eV_per_atom": -1.038, "structure_is_from": "the Materials Project"}, {"formula": "Mg3Rh2Ga2", "space_group": "R-3m", "share_of_atoms": 0.371, "formation_energy_eV_per_atom": -0.551, "structure_is_by_analogy": true}, {"formula": "Sc3RhGa5", "space_group": "P-62m", "share_of_atoms": 0.204, "formation_energy_eV_per_atom": -0.812, "structure_is_by_analogy": true}, {"formula": "MgRhGa2", "space_group": "P2_1/c", "share_of_atoms": 0.03, "formation_energy_eV_per_atom": -0.572, "structure_is_by_analogy": true}], "energy_above_that_mixture_meV_per_atom": 61}, "structure": {"cell": {"a": 4.318, "c": 5.859}, "sites": [["Sc", "1a", 0, 0, 0], ["Mg", "1b", 0, 0, 0.5], ["Rh", "2d", "1/3", "2/3", 0.3124], ["Ga", "2d", "1/3", "2/3", 0.7601]], "relaxed_in": "r²SCAN", "before_relaxation": {"source": "a calculated one from the Alexandria database", "space_group": "P-3m1", "cell": {"a": 4.382, "c": 5.756}, "sites": [["Sc", "1a", 0, 0, 0], ["Mg", "1b", 0, 0, 0.5], ["Rh", "2d", "1/3", "2/3", 0.3027], ["Ga", "2d", "1/3", "2/3", 0.7711]]}}, "notes_on_the_results": {"notes": ["No lower state came from starting with parallel spins."]}, "run_times": {"relaxation_and_ground_state": ["The learned potential PET-MAD, first guess at the structure, which DFT may not use (6 atoms): 12 s on 4 vCPUs (AMD EPYC).", "r²SCAN single point, 5 runs (6 atoms): from 5 s (384 k-points, light settings) to 10 s (972 k-points) on 4 vCPUs (AMD EPYC), summing to 40 s.", "r²SCAN relaxation (6 atoms, 525 k-points, 6 steps): 18 s on 4 vCPUs (AMD EPYC).", "r²SCAN relaxation (6 atoms, 972 k-points, 7 steps): 10 s on 16 vCPUs (AMD EPYC).", "r²SCAN single point with band energies (6 atoms, 486 k-points, bands at 231 k-points): 14 s on 4 vCPUs (AMD EPYC).", "Together these used 8.3 vCPU-minutes."]}}